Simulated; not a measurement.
{"formula": "Ba2AgCuS2F2", "space_group": "P-4m2", "property": "elastic stiffness", "method": {"name": "r²SCAN, from the stresses under small strains with the atoms relaxed, at 0 K", "program": "dft", "known_error": "In our tests of r²SCAN on semiconductors and insulators without moments, the bulk modulus was typically 6% from the measured one (167 crystals), and the shear modulus 4%, mostly too high (57)."}, "notes": ["The remaining notes are on the crystal's structure and ground state.", "r²SCAN puts Cu's and Ag's filled d levels too high, so such a compound's gap is typically 0.6 to 1.1 eV too narrow, and can close."], "caution": "Some of these results are doubtful; see the notes after them.", "structure": {"cell": {"a": 4.184, "c": 9.2}, "sites": [["Ag", "1a", 0, 0, 0], ["Ba", "2g", 0, 0.5, 0.3279], ["Cu", "1b", 0.5, 0.5, 0], ["S", "2g", 0, 0.5, 0.8383], ["F", "1c", 0.5, 0.5, 0.5], ["F", "1d", 0, 0, 0.5]], "relaxed_in": "r²SCAN", "starting_structure": "a calculated one from the Open Quantum Materials Database"}, "values": {"bulk_modulus_GPa": null, "shear_modulus_GPa": null, "young_modulus_GPa": null, "poisson_ratio": null, "elastically_stable": null, "elastic_constants_GPa": null, "density_g_per_cm3": 5.65}, "ground_state": {"method": "r²SCAN", "program": "dft", "energy_above_hull_meV_per_atom": 32, "magnetic_order": "none"}, "notes_on_the_results": {"notes": ["A strain of about 1% moves atoms by up to 0.38 Å, and that cell ends about 9 meV per atom below the relaxed crystal. So the crystal is unstable, or only a small barrier keeps it from a lower structure, and there are no reliable elastic constants. Atoms of the site Cu move furthest, one of them roughly along [201], under the strain ε₂ = −1%, ε₅ = +1.5% (x along a and y in the plane of a and b).", "A linear fit to the stresses all the same gives, in GPa, C₁₁ = 110, C₁₂ = 38.7, C₁₃ = 48.7, C₃₃ = 81.7, C₄₄ = −64.0, C₆₆ = 19.3 (atoms relaxed under strains of about 1%, x along a and y in the plane of a and b). By those the crystal would be mechanically unstable, but such a fit can't show that it is. These numbers may be far off, and don't count as results.", "That fit includes the lower structure's stress, so its numbers aren't this crystal's."]}, "run_times": {"this_property": ["r²SCAN relaxation in a fixed cell for the elastic constants, 2 runs (8 atoms, 128 k-points, 8 steps): 25 to 33 s each on 16 vCPUs (AMD EPYC).", "r²SCAN relaxation in a fixed cell for the elastic constants, 2 runs (8 atoms, 128 k-points, 3 steps): 36 to 40 s each on 4 vCPUs (AMD EPYC).", "Together these used 21 vCPU-minutes."]}}